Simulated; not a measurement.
{"formula": "Tl6SI4", "space_group": "P4/mnc", "property": "spin–orbit splittings at the band edges", "method": {"name": "r²SCAN with spin–orbit coupling", "program": "dft", "known_error": "In our tests on 11 semiconductors with no atom heavier than tellurium, r²SCAN's split-off energies were typically 5% under the measured ones (in Carrier and Wei, arXiv:cond-mat/0403409), while its gaps are usually too narrow, and its spin splittings have had only one test against measurement (Sakano et al., arXiv:1205.3005)."}, "notes": ["The bands, and so the gap, were made self-consistent with spin–orbit coupling, with no atom moved.", "The crystal has an inversion, which with time reversal keeps every level twofold, so no band's spins are split.", "The remaining notes are on the crystal's structure and ground state.", "Without spin–orbit coupling, the gap in r²SCAN+rVV10 of a halide of Tl or Pb is typically about 10% too narrow.", "With spin–orbit coupling a gap in r²SCAN+rVV10 is usually too narrow, so it needn't be nearer the real one than the gap without."], "caution": "The crystal's structure or ground state is in some doubt; see the notes after the results.", "values": {"r²SCAN_gap_without_the_coupling_eV": 1.8, "r²SCAN_gap_with_the_coupling_eV": 1.56, "valence_top_at": "Γ", "conduction_bottom_at": "Γ", "valence_spin_splitting_meV": 0, "valence_spin_splitting_coefficient_α_eV_Å": 0, "conduction_spin_splitting_meV": 0, "conduction_spin_splitting_coefficient_α_eV_Å": 0}, "measured": ["Measured: band gap 2.04 eV (direct).", "Measured: band gap 2.04 eV."], "structure": {"cell": {"a": 9.123, "c": 9.635}, "sites": [["Tl", "4e", 0, 0, 0.2999], ["Tl", "8h", 0.1086, 0.3106, 0], ["S", "2a", 0, 0, 0], ["I", "8g", 0.1623, 0.6623, 0.25]], "relaxed_in": "r²SCAN+rVV10", "starting_structure": "a measured one from the Crystallography Open Database"}, "ground_state": {"method": "r²SCAN+rVV10", "program": "dft", "energy_above_hull_meV_per_atom": 0, "magnetic_order": "none"}, "notes_on_the_results": {"notes": ["Without the coupling, neither edge is a threefold level that lies clear of the other bands, so no split-off energy is given.", "The remaining notes are on the crystal's structure and ground state.", "The ground state's band edges weren't searched for again with spin–orbit coupling, so its gap with that may be too wide."]}, "run_times": {"this_property": ["r²SCAN single point, 2 runs (22 atoms): 11 s (3×3×3 k-mesh) and 16 s (54 k-points) on 4 vCPUs (AMD EPYC).", "r²SCAN single point with band energies (22 atoms, 3×3×3 k-mesh, bands at 52 k-points): 24 s on 16 vCPUs (Intel Xeon).", "r²SCAN single point with band energies (22 atoms, 3×3×3 k-mesh, bands at 5 k-points): 11 s on 4 vCPUs (AMD EPYC).", "r²SCAN+SOC single point with band energies (22 atoms, 3×3×3 k-mesh, with a search for the band edges over many further k-points): 22 s on 16 vCPUs (AMD EPYC).", "Together these used 15 vCPU-minutes."]}}